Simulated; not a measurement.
{"formula": "SrMgGe", "space_group": "Pnma", "property": "self-trapping of a carrier as a small polaron", "of": {"carrier": "electron"}, "method": {"name": "r²SCAN supercell at one k-point, searched from several distortions in PBEsol, with the carrier's self-interaction avoided by taking its energy from an orbital of the distorted, neutral cell and its forces from a run with a twentieth of it", "program": "VASP 6.6.1, with our DFT code for the permittivities", "known_error": "In 34 cases in oxides and halides, of which only three were free holes, it agreed with measurement on whether a carrier traps itself."}, "notes": ["A starting distortion around a single atom was calculated for Sr and Mg, and for no other element.", "The remaining notes are on the crystal's structure and ground state.", "A real form can lie above another if it is made at high pressure or temperature. DFT can also misrank two forms, as r²SCAN puts rutile above anatase, and hcp Co above bcc."], "caution": "The crystal's structure or ground state is in some doubt; see the notes after the results.", "structure": {"cell": {"a": 7.842, "b": 4.605, "c": 8.567}, "sites": [["Sr", "4c", 0.0151, 0.25, 0.1834], ["Mg", "4c", 0.1413, 0.25, 0.5629], ["Ge", "4c", 0.2803, 0.25, 0.8914]], "relaxed_in": "r²SCAN", "starting_structure": "a calculated one from the Materials Project"}, "values": {"trapping_energy_eV": 0.0}, "ground_state": {"method": "r²SCAN", "program": "our DFT code", "energy_above_hull_meV_per_atom": 11, "magnetic_order": "none"}, "notes_on_the_results": {"notes": ["The supercell has 48 atoms, and its images lie 11.6 Å apart. In that cell, at one mean-value k-point, away from Γ, VASP relaxed three starting distortions with PBEsol, in which none bound the electron, and then the likeliest of them with r²SCAN. In r²SCAN, at that k-point, the undistorted cell's lowest empty orbital is 56% on Sr, 22% on Mg and 22% on Ge, counting only what lies within spheres about the atoms, which would miss much of it if it is s-like.", "No self-trapped electron was found. From the likeliest starting structure it spread too far to count as localised in both functionals, even when the forces that it exerts on the atoms were artificially increased. So the trapping energy is given as 0. A large polaron, wider than the cell, isn't ruled out.", "The remaining notes are on the crystal's structure and ground state.", "The crystal lies 11 meV per atom above another structure of this formula, one built by analogy with a form of BaMgGe, in space group P4/nmm.", "In r²SCAN, a gap as narrow as this crystal's is often half the real one, or less."]}, "run_times": {"this_property": ["Our DFT code, r²SCAN single point (12 atoms, 45 k-points): 9 s on 4 vCPUs (AMD EPYC).", "Our DFT code, r²SCAN DFPT permittivity and Born charges with their ground state (12 atoms, 45 k-points): 1.7 min on 16 vCPUs (AMD EPYC).", "Our DFT code, r²SCAN DFPT Γ-point phonons with their ground state (12 atoms, 45 k-points): 11 min on 16 vCPUs (AMD EPYC)."]}}